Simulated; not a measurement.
{"formula": "YN", "space_group": "Fm-3m", "property": "point defect", "of": {"defect": "C on N's site"}, "method": {"name": "r²SCAN supercell at one k-point, searched from several starting structures in PBEsol, relaxed in VASP, given its energies by single points in our DFT code, corrected for its size, and set against HSE06's band edges", "program": "VASP 6.6.1 for the supercells' structures, with our DFT code for their energies, our DFT code for the band edges and the permittivity, and pydefect 0.10.1 for the correction", "known_error": "Twenty-four acceptors' levels were 0.26 eV from measured ones on average, and mostly too deep; formation energies were 0.5 eV off for Schottky and Frenkel pairs, nearly all in halides, and a like calculation of neutral oxygen vacancies was 0.8 eV off. All those tests but the oxygen vacancies' had VASP's energies for the supercells, and not our DFT code's. The cells weren't relaxed again in our DFT code, which would usually change the energies only slightly. A capture's relaxation and emission peak are more sensitive to that."}, "notes": ["Charges from +1 to −1 were calculated, in a supercell of 54 atoms whose images lie 10.4 Å apart. There, at one mean-value k-point, away from Γ, VASP relaxed seven defect structures with PBEsol, and then, with r²SCAN, the best at each charge that the defect held. A relaxation stops, often at its first step in the second functional, once it is predicted to gain under 4 meV more in the first or 8 meV in the second, and that gain is counted. One that runs out of steps may have up to 50 meV left. The size correction (after Kumagai and Oba) uses a static permittivity of 79.", "N₂ is taken as no richer than at 1000 K and 1 bar, and all else is at 0 K."], "caution": "Some of these results are doubtful; see the notes after them.", "structure": {"cell": {"a": 4.896}, "sites": [["Y", "4a", 0, 0, 0], ["N", "4b", 0.5, 0.5, 0.5]], "relaxed_in": "r²SCAN", "starting_structure": "a measured one from the Crystallography Open Database"}, "values": {"host_band_gap_eV": 1.1, "stable_charges": [0, -1], "transition_levels": [{"charges": "0/-1", "above_valence_band_eV": 0.74, "below_conduction_band_eV": 0.36}], "formation_energy_with_fermi_level_at_valence_band_top_eV": {"+1": 1.29, "0": 1.2, "-1": 1.94}, "formation_energy_with_fermi_level_in_mid_gap_eV": 1.2, "growth_for_these_energies": {"favours_the_defect": "most", "chemical_potentials_from_elements_at_0_K_eV": {"C": -0.58, "N": -3.58}, "in_equilibrium_with": ["solid Y₃C₄ from the Materials Project", "solid Y₂C from the Materials Project"]}, "unpaired_electrons": {"0": 1, "-1": 0}, "capture_of_a_carrier": {"charge_before": -1, "captures": "hole", "zero_phonon_line_eV": 0.74, "relaxation_energy_eV": null, "mean_phonon_energy_meV": null, "huang_rhys_factor": null, "classical_barrier_to_nonradiative_capture_eV": null, "emission_peak_if_radiative_eV": null, "emission_width_at_300_K_eV": null}}, "ground_state": {"method": "r²SCAN", "program": "our DFT code", "energy_above_hull_meV_per_atom": 0, "magnetic_order": "none"}, "notes_on_the_results": {"notes": ["Aligned by the mean electrostatic potential, HSE06's valence-band top lies 0.49 eV below r²SCAN's, and its conduction-band bottom 0.02 eV above r²SCAN's, whose gap is 0.59 eV with the supercell's settings. Unless it is said below, a deep level stays put while those edges move, so its depth changes by that edge's shift.", "The formation energies and levels are from single points in our DFT code with r²SCAN, at the same k-point, on the structures that VASP relaxed: the perfect cell's and the defect's at charges of +1, 0 and −1, and also as the trapped hole distorts it. The elements' energies are our DFT code's too, as the chemical potentials are. The structures, the spins, the orbitals that decide which states count and the relaxation that follows a capture are VASP's. So are r²SCAN's own gap and band edges above.", "No positive state was found to be stable in the gap (though the crossing (+1/0) lies only 0.09 eV inside the valence band).", "At a charge of −1, it has 6 Y at 2.44 Å, where N had 6 Y at 2.45 Å. At a charge of 0, with one unpaired electron and 48% of the atoms' spin on one C, it has 6 Y at 2.47 to 2.50 Å, where N had 6 Y at 2.45 Å.", "At a charge of −1 the defect can capture a hole from the valence-band top, which frees 0.74 eV. The energy that the atoms then give to phonons is uncertain, since before they move the captured carrier may lie partly in a band, so it isn't given, and nor is what follows from it. Any error in HSE06's gap passes into these energies.", "At a charge of +1, where it isn't stable, the last carriers may be the band's own, which only so small a cell holds near the defect. Only the nearest neighbours are listed, so longer bonds may be left out.", "The remaining notes are on the crystal's structure and ground state.", "At its size, the gap in r²SCAN is typically 20 to 40% too narrow, by our tests, and can be under half the real one."]}, "run_times": {"this_property": ["Our DFT code, r²SCAN single point, 6 runs: from 4 s (2 atoms, 7×7×7 k-mesh) to 34 s (54 atoms, 1 k-point, spin-polarised) on 4 vCPUs, summing to 96 s.", "Our DFT code, HSE06 single point (2 atoms, 8×8×8 k-mesh): 4 s on 16 vCPUs (AMD EPYC).", "Our DFT code, r²SCAN single point with band energies, 2 runs (2 atoms, 9×9×9 k-mesh): 3 s (bands at 37 k-points) and 7 s (bands at 4 k-points) on 4 vCPUs (Intel Xeon).", "Our DFT code, r²SCAN DFPT Γ-point phonons, permittivity and Born charges with their ground state (2 atoms, 9×9×9 k-mesh, 15×15×15 k-mesh for the density and further k-points of its own for the field's response): 22 s on 4 vCPUs (Intel Xeon).", "pydefect, finite-size charge corrections, 13 runs: 2 to 4 s each on 4 vCPUs, summing to 31 s.", "Its runs, timed or not, include those on the perfect crystal, and any on an element, but not those behind its hull of competing phases."]}}